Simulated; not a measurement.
{"formula": "BaMoO4", "space_group": "I4_1/a", "property": "the cohesive energy, and the share of it that comes from correlation", "method": {"name": "AFQMC on cohesion, starting from the crystal as relaxed in r²SCAN", "program": "Our DFT code; VASP 6.6.1", "as_run": ["Our DFT code calculated the energy by auxiliary-field quantum Monte Carlo (AFQMC) for the structure that r²SCAN relaxed, in a supercell of 12 atoms at one k-point, with a basis made from PBEsol's orbitals. VASP carried it to the infinite crystal by the random-phase approximation (RPA) on Hartree–Fock orbitals."], "by_quantity": ["cohesive energy: AFQMC"], "in_general": "Auxiliary-field quantum Monte Carlo (AFQMC), without a constraint, in a supercell of up to 168 electrons, carried to the infinite crystal by Hartree–Fock and the random-phase approximation (RPA). It leaves out vibrations and spin–orbit coupling. Our DFT code does the random walk, with harder atomic datasets than a ground state's, at their own cutoff. VASP gives Hartree–Fock and the RPA. Our own scripts choose the supercells, extrapolate in the basis and the k-mesh, and add the parts.", "caveats": ["The error is judged from tests against measurements, the walk's noise and the supercell's shape."]}, "notes": ["Our DFT code calculated the energy by auxiliary-field quantum Monte Carlo (AFQMC) for the structure that r²SCAN relaxed, in a supercell of 12 atoms at one k-point, with a basis made from PBEsol's orbitals. VASP carried it to the infinite crystal by the random-phase approximation (RPA) on Hartree–Fock orbitals.", "The error is judged from tests against measurements, the walk's noise and the supercell's shape. Much of it cancels between two forms of one formula, whose corrections have differed by about 0.02 eV per atom in our runs. The walk had 247 orbitals, and was carried to a complete basis by walking with more for each electron in the same cell. The last part of that way is by a rule that we fitted on smaller crystals and free atoms. It adds 0.48 eV per atom to the crystal's energy, which the free atoms' calculated part largely cancels."], "caution": "Some of these results are doubtful; see the notes after them.", "values": {"cohesive_energy_by_AFQMC_in_eV_per_atom": 5.91, "correction_by_AFQMC_to_the_cohesive_energy_in_eV_per_atom": -0.02, "share_of_the_cohesive_energy_that_comes_from_correlation_in_%": 49}, "structure": {"origin_choice": 2, "cell": {"a": 5.615, "c": 12.761}, "sites": [["Ba", "4a", 0, 0.25, 0.125], ["Mo", "4b", 0, 0.25, 0.625], ["O", "16f", 0.1209, 0.0177, 0.7025]], "relaxed_in": "r²SCAN", "starting_structure": "a measured one from the Crystallography Open Database"}, "notes_on_the_results": {"notes": ["Cohesive energy by AFQMC: 5.91 ± 0.10 eV per atom, from free atoms that are calculated in the same way, without zero-point motion.", "r²SCAN itself gives 5.93 eV per atom, so the correction by AFQMC is −0.02 ± 0.10.", "That correction is no more than its error, so it doesn't settle whether the two methods disagree.", "On the same structure, Hartree–Fock gives 3.00 eV per atom, and with the RPA's correlation on its orbitals it gives 5.16. The walk adds 0.75 to that, since the RPA overstates the free atoms' correlation more than the crystal's. So correlation gives 49 ± 1% of the cohesive energy."], "on_the_method": {"uncertainty_of_the_calculation": {"cohesive energy": "0.1 eV per atom"}}}, "run_times": {"this_calculation": ["Our DFT code, PBEsol ground state (12 atoms, 18 k-points): 6 s on 4 vCPUs (Intel Xeon).", "Our DFT code, free-projection AFQMC energy with its PBEsol orbitals (12 atoms, 1 k-point, 76 correlated electrons, 247 orbitals, statistical error of 1.8 meV per atom): 48 min on 32 vCPUs (Intel Xeon).", "Our DFT code, free-projection AFQMC energy with its PBEsol orbitals (12 atoms, 1 k-point, 76 correlated electrons, 456 orbitals, statistical error of 1.4 meV per atom): 63 min on 60 vCPUs (Intel Xeon)."]}}